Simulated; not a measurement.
{"formula": "NiMnI4", "space_group": "R-3m", "property": "refractive index and optical absorption", "method": {"name": "r²SCAN+U+rVV10 by independent particles, moved to HSE06's gap, without excitons, local fields, phonons or spin–orbit coupling", "program": "dft", "known_error": "We have no test on magnets, and in our tests on 54 other crystals with direct gaps over 1.2 eV, it missed the refractive index measured below the gap by 3% on average."}, "notes": ["In a magnet one shift for all transitions is crude, and those within an ion's own shell, which colour many such crystals, are missing. Local fields would lower the index and the absorption most for light polarised perpendicular to its layers. In our tests on four layered semiconductors, that index less the one within the layers was 0.2 to 0.6 too high, so a large birefringence may be half the real one, and a small one many times too small or of the wrong sign. If p, d or f levels of I form a band edge, spin–orbit coupling mixes them, which can brighten a weak or forbidden transition, though not one that parity forbids.", "The onsets share the error of HSE06's gap. In our tests on 44 magnetic insulators of 3d metals, HSE06 missed the measured gap, mostly an edge of absorption, by 0.7 eV on average, and was usually too wide.", "Coordinates of k are in the reciprocal axes of the conventional cell.", "The remaining notes are on the crystal's structure and ground state.", "In our tests on five chlorides and bromides, the gap in r²SCAN with a U was up to 1.5 eV too narrow.", "With spin–orbit coupling a gap in r²SCAN+U+rVV10 is usually too narrow, so it needn't be nearer the real one than the gap without.", "r²SCAN+U+rVV10 can choose the wrong magnetic order, or give one to a crystal that really has none."], "caution": "Some of these results are doubtful; see the notes after them.", "structure": {"cell": {"a": 4.037, "c": 40.58}, "sites": [["Ni", "3a", 0, 0, 0], ["Mn", "3b", 0, 0, 0.5], ["I", "6c", 0, 0, 0.2088], ["I", "6c", 0, 0, 0.3709]], "relaxed_in": "r²SCAN+U+rVV10 (U = 2.4 eV on Ni and 1.7 eV on Mn)", "starting_structure": "a calculated one, made by putting other elements into a structure from the Materials Project or the Crystallography Open Database and relaxing it with the learned potential PET-OMat"}, "values": {"refractive_index_at_long_wavelengths": 2.27, "electronic_permittivity": 5.16, "refractive_index_at_589_nm": 2.42, "refractive_index_at_589_nm_by_polarisation": {"across c": 2.46, "along c": 2.35}, "birefringence_at_long_wavelengths": 0.077, "birefringence_at_589_nm": 0.103, "abbe_number": null, "onset_of_direct_absorption_at_1_per_μm_eV": 2.62, "onset_above_band_gap_eV": 0.39, "onset_of_direct_absorption_at_10_per_μm_eV": 3.03, "direct_absorption_at_589_nm_per_μm": 0, "efficiency_of_an_ideal_solar_cell_0.5_μm_thick_by_direct_absorption_percent": 10.3}, "ground_state": {"method": "r²SCAN+U+rVV10", "program": "dft", "energy_above_hull_meV_per_atom": 9, "magnetic_order": "ferrimagnetic"}, "notes_on_the_results": {"notes": ["Every transition is moved up by 0.72 eV, which makes the least direct gap 2.40 eV, as in HSE06. The band gap in HSE06 is 2.23 eV, and without phonons nothing is absorbed between the two.", "The transition across r²SCAN+U+rVV10's least direct gap, at a point near k = (0, 0.18, 1.09), is weak: its Kane energy 2|p|²/m is 0.03 eV, as a mean over polarisations (0.05 across c and 0.00 along c). The first transition at that point whose mean Kane energy is 1 eV or more lies 2.14 eV higher.", "The polarisations' onsets lie close together: their spread, from where one reaches 1 per μm to where all do, is 0.01 eV.", "Up to 9 eV, the mean ε₂, smoothed by 0.1 eV, has peaks of 2.3 at 3.2 eV, 8.2 at 6.5 eV and 7.6 at 7.9 eV.", "The mean index rises by 0.2063 from 656 to 486 nm, for an Abbe number of 6.9, which doesn't count, since the crystal absorbs at or near those wavelengths.", "Sunlight (AM1.5G) offers 10.1 mA/cm² above the band gap of 2.23 eV, of which a film 500 nm thick on a mirror, with no reflection at its front, absorbs 5.8 by direct transitions. With only the radiative loss of a perfect absorber with that gap, a film's efficiency would be 10.3%.", "Spin–orbit coupling, which is left out, narrows the band gap by an estimated 0.31 eV, and may move the onsets by as much. The absorption at 589 nm could then be much stronger. A solar cell's efficiency could be far from this one."]}, "run_times": {"this_property": ["HSE06 single point with band energies (6 atoms, 49 k-points, bands at 6 k-points, spin-polarised): 34 s on 16 vCPUs (Intel Xeon).", "r²SCAN+U+rVV10 single point with independent-particle optics (6 atoms, 242 k-points, 121-point k-mesh for the optics, 96 bands, k·p interpolation between the k-points, spin-polarised): 1.7 min on 4 vCPUs (Intel Xeon).", "r²SCAN+U+rVV10 single point with independent-particle optics (6 atoms, 242 k-points, 1 k-point for the optics, 23 empty bands, spin-polarised): 2.4 min on 4 vCPUs (Intel Xeon).", "Together these used 25 vCPU-minutes."]}}